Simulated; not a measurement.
{"formula": "MoPt12In3", "space_group": "P4/mmm", "property": "magnetic ordering temperature, exchange couplings and magnons", "method": {"name": "r²SCAN linear response, with a classical Monte Carlo", "program": "The DFT code and UppASD 6.0.2"}, "notes": ["The spins are turned slightly, with all the electrons free to relax, and the energy is mapped on E = −Σ J e·e over pairs of unit vectors, so a positive J favours parallel spins.", "The Curie–Weiss temperature is much rougher than an ordering temperature, and can have the wrong sign where couplings compete.", "A coupling's neighbours are the number of such pairs that an atom of its first site has, on average.", "The values leave out spin–orbit coupling.", "The remaining notes are on the crystal's structure and ground state.", "r²SCAN can give a metal moments that are too large, or that the real one lacks, and can choose the wrong order."], "caution": "Some of these results are doubtful; see the notes after them.", "structure": {"cell": {"a": 3.995, "c": 15.989}, "sites": [["Mo", "1a", 0, 0, 0], ["Pt", "1c", 0.5, 0.5, 0], ["Pt", "1d", 0.5, 0.5, 0.5], ["Pt", "2h", 0.5, 0.5, 0.2455], ["Pt", "4i", 0, 0.5, 0.1175], ["Pt", "4i", 0, 0.5, 0.3741], ["In", "1b", 0, 0, 0.5], ["In", "2g", 0, 0, 0.2508]], "relaxed_in": "r²SCAN", "starting_structure": "a calculated one from the Alexandria database"}, "values": {"curie_temperature_K": 75, "mean_field_temperature_K": 208, "curie_weiss_temperature_K": 208, "model_keeps_the_order": true, "magnon_bandwidth_meV": 282, "mean_spins_with_what_they_induce_μB": {"Mo": 0.7}, "chief_couplings": [{"pair": "Mo–Mo", "distance_Å": 4.0, "neighbours": 4, "J_meV": 6.0}, {"pair": "Mo–Mo", "distance_Å": 5.65, "neighbours": 4, "J_meV": 9.7}, {"pair": "Mo–Mo", "distance_Å": 7.99, "neighbours": 4, "J_meV": 0.9}, {"pair": "Mo–Mo", "distance_Å": 8.93, "neighbours": 8, "J_meV": -0.5}, {"pair": "Mo–Mo", "distance_Å": 11.3, "neighbours": 4, "J_meV": -2.3}, {"pair": "Mo–Mo", "distance_Å": 11.99, "neighbours": 4, "J_meV": 0.5}, {"pair": "Mo–Mo", "distance_Å": 16.96, "neighbours": 8, "J_meV": 0.05}]}, "ground_state": {"method": "r²SCAN", "program": "dft", "energy_above_hull_meV_per_atom": 0, "magnetic_order": "ferromagnetic", "kind_of_order_is_decided_in_this_method": false}, "notes_on_the_results": {"notes": ["In this calculation it is a metal.", "All of one atom's couplings add up to: Mo +53.7 meV. The model fades them out between 12 and 24 Å, and each sum is of the faded ones, though the chief couplings are given whole.", "In the model this order is stable against every small turn, so no spiral, canting or other order lies lower.", "Moments this small change their size as they turn, which the model leaves out, so the temperatures may be wrong by a factor of two or more.", "The magnons are from linear spin-wave theory without anisotropy, and the long waves depend too much on distant couplings to be settled. The higher magnons would be broadened by the electrons' spin flips. The model holds these small moments at a fixed size, so its magnons may be far off.", "The response is on a k-mesh of 400 points, with a smearing of 0.1 eV.", "A metal's distant couplings converge slowly. In our test on 142 metals of up to 16 atoms, by the force theorem, a k-mesh 1.5 times as fine, with the couplings faded out by 36 Å, changed the mean-field temperature by a median 1%. It changed those stiffnesses and magnon speeds that we would give as values by a median 3%, and one in ten by over 14%, and it reversed the order's stability against small turns in 9 of the metals.", "The remaining notes are on the crystal's structure and ground state.", "The magnetic order is undecided, since the lowest states are too close to rank with confidence."]}, "run_times": {"this_property": ["r²SCAN single point (16 atoms, 64 k-points, spin-polarised, light settings): 29 s on 4 vCPUs (Intel Xeon).", "r²SCAN single point with exchange couplings (16 atoms, 400 k-points, spin-polarised): 4.2 min on 16 vCPUs (Intel Xeon).", "UppASD, classical Heisenberg Monte Carlo temperature scan with the model's ground state and spin waves (1 spin and 125 couplings per cell, supercells of some thousands of spins): 4.3 min on 2 vCPUs (AMD EPYC).", "Together these used 78 vCPU-minutes."]}}